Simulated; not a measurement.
{"formula": "CuMg2InSe4", "space_group": "Cm", "property": "surface energy and band edges", "of": {"face": "(1 1 0)", "terminations": ["half a plane of Cu, with Se at 0.72 Å beneath it as cut", "half a plane of Cu, with Se at 0.25 Å beneath it as cut"]}, "method": {"name": "r²SCAN+rVV10 on a slab", "program": "dft"}, "notes": ["The cut leaves half of one plane on each side, and a face that ends in a whole plane can have very different values.", "The cut breaks 4.0 Cu–Se (2.43 to 2.48 Å), 4.0 Mg–Se (2.51 to 2.57 Å) and 2.0 In–Se (2.64 Å) bonds per nm², for the two new faces together.", "The slab's two sides differ, so its energy and stress are their means, and any pair of numbers is in the order of the terminations.", "The slab is bare and stoichiometric. A learned potential (PET-OMat) chose its cut.", "The remaining notes are on the crystal's structure and ground state.", "r²SCAN+rVV10 puts Cu's and Ag's filled d levels too high, so such a compound's gap is typically 0.6 to 1.1 eV too narrow, and can close."], "caution": "Some of these results are doubtful; see the notes after them.", "values": {"mean_surface_energy_J_per_m2": null, "ionisation_energy_eV": null, "electron_affinity_eV": null}, "structure": {"cell": {"a": 15.263, "b": 4.158, "c": 7.186, "beta": 118.16}, "sites": [["Cu", "2a", 0, 0, 0], ["Mg", "2a", 0.247, 0, 0.587], ["Mg", "2a", 0.743, 0, 0.0988], ["In", "2a", 0.4896, 0, 0.5177], ["Se", "2a", 0.1809, 0, 0.194], ["Se", "2a", 0.4372, 0, 0.809], ["Se", "2a", 0.6842, 0, 0.6994], ["Se", "2a", 0.9367, 0, 0.2609]], "relaxed_in": "r²SCAN+rVV10", "starting_structure": "a calculated one, made by putting other elements into a structure from the Materials Project or the Crystallography Open Database and relaxing it with the learned potential PET-OMat", "slab": {"atoms": 80, "thickness_A": 19.9, "surface_cell": {"a": 7.9, "b": 12.88, "gamma": 83.8}}}, "ground_state": {"method": "r²SCAN+rVV10", "program": "dft", "energy_above_hull_meV_per_atom": 45, "magnetic_order": "none"}, "notes_on_the_results": {"notes": ["As cut, the slab seems to have an electric field inside, from a polar cut or from charge that passes between its sides, and it wasn't relaxed. Another termination of this face needn't have one. Such a field tilts a slab's levels, and makes its energy depend on its thickness. So its figures are unreliable, and none is given as a value."], "on_the_method": {"known_error": "None applies, since it gives no value."}}, "run_times": {"this_property": ["The learned potential PET-OMat, first guess at the structure, which DFT may not use (8 atoms): 10 s on 4 vCPUs (Intel Xeon).", "The learned potential PET-OMat, screening and relaxations of candidate slabs, 3 runs (at most 128 atoms): from 56 s (1 face) to 4.3 min (14 faces) on 16 vCPUs, summing to 6.4 min.", "r²SCAN+rVV10 single point, 20 runs: from 20 s (16 atoms, 96 k-points) to 6.9 min (80 atoms, 35 k-points, cell with vacuum) on 16 vCPUs (AMD EPYC), summing to 31 min.", "r²SCAN+rVV10 single point, 5 runs: from 27 s to 37 s (both of those: 8 atoms, 168 k-points) on 4 vCPUs, summing to 2.7 min.", "r²SCAN+rVV10 relaxation in a fixed cell (16 atoms, 18 k-points, cell with vacuum, 6 steps): 2.3 min on 4 vCPUs (Intel Xeon Platinum 8488C).", "r²SCAN+rVV10 relaxation in a fixed cell, 5 runs (cell with vacuum): from 28 s (16 atoms, 18 k-points, 5 steps) to 72 s (40 atoms, 12 k-points, 6 steps) on 16 vCPUs (AMD EPYC), summing to 4.1 min.", "r²SCAN+rVV10 single point with band energies, 3 runs (cell with vacuum): from 70 s (24 atoms, 28 k-points, bands at 32 k-points) to 90 s (40 atoms, 16 k-points, bands at 20 k-points) on 16 vCPUs (AMD EPYC), summing to 3.9 min.", "r²SCAN+rVV10 single point with band energies, 2 runs (8 atoms, bands at 1 k-point): 15 s (80 k-points) and 18 s (108 k-points) on 4 vCPUs (AMD EPYC).", "HSE06 single point (8 atoms, 80 k-points): 23 s on 16 vCPUs (AMD EPYC).", "HSE06 single point, 3 runs (cell with vacuum): from 6.9 min (16 atoms, 16 k-points) to 14 min (24 atoms, 9 k-points) on 16 vCPUs (AMD EPYC), summing to 28 min.", "Together these used 20 vCPU-hours.", "These runs were for 5 cuts of its faces together."]}}